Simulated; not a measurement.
{"material": "A free film of monoclinic (P2₁/c) Hf0.5Zr0.5O2 with (-111) faces, 6 layers of cations thick, at its crystal's own lattice, bare, doped with 1 × (2 In for Hf and 1 O vacancy) in the cell", "series": ["A free film of monoclinic (P2₁/c) Hf0.5Zr0.5O2 with (-111) faces, 6 layers of cations thick, at its crystal's own lattice, bare, doped with 1 × (a dopant's neutral group) in the cell. What changes is the dopant.", "A free film of a compound in the phase monoclinic (P2₁/c) with (-111) faces, 6 layers of cations thick, at its crystal's own lattice, bare, doped with 1 × (2 In for the host's cation and 1 O vacancy) in the cell. What changes is the compound.", "A free film of Hf0.5Zr0.5O2, 6 layers of cations thick, with 4 in each, at its crystal's own lattice, doped with 1 × (2 In for Hf and 1 O vacancy) in the cell. What changes is the phase and its face."], "method": "Plane-wave PAW DFT in VASP 6.6.1, with static nuclei and a 600 eV cutoff, on a neutral periodic film of Zr12Hf10In2O47 with 14 Å of vacuum and a dipole correction. It was cut from the crystal's r²SCAN+rVV10 structure (indexed on a cell of 5.107, 5.209 and 5.268 Å at 90.0°, 99.2° and 90.0°), with a face of 6.726 × 7.295 Å at 63.6°. Hf and Zr fill alternate planes, which cross the film. Energies are on a 1×2 k-mesh that is shifted off Γ. Levels are on a 2×2 one with Γ, which can miss a band's edge, and so are HSE06's energies, as differences from r²SCAN+rVV10's. One-shot HSE06 is HSE06's energy and levels on r²SCAN+rVV10's orbitals, without self-consistency. There is no vibrational energy, substrate or electrode. The cell has 24 cation sites, 4 in each layer, so the dopants aren't dilute. At each depth the learned potential PET-MAD, with an electrostatic term of ours, searched their sites and surroundings, from the undoped film's r²SCAN+rVV10 structure. The dopants stay in the named layers of cations, or for an anion beside them, and anything that only balances their charge may lie about a layer further. The middle is only 2 layers under a face's, so it isn't the bulk. It is both central layers, which dopants may share, so the sign of the vacuum's step there can depend on which the search took. A dopant may also take a Zr's place, and that Zr then takes a nearby Hf's in its layer. r²SCAN+rVV10 relaxed the lowest few, with every atom free and steps from PET-MAD, and the other functionals' values are single points on the lowest that keeps the phase, or failing that the lowest. For the solution energy the undoped film takes up 2 cations of bixbyite In2O3 and gives off 2 cations of monoclinic HfO2. By our own mark, a doped film keeps its phase if the bonds of the half of its cations that lie furthest from the dopants are, as vectors, within 0.16 Å of the undoped film's on average.", "known_errors": ["r²SCAN+rVV10's segregation energies, against 4 estimated from annealed surfaces (Y in ZrO2 and Al2O3, Ca in MgO and Mg in Al2O3): 143% off on average (our mark is 50%), and 3 are too large in size; 4 of 4 have the right sign. This missed our marks. Their trends across dopants, and the solution energies, are unchecked.", "The crystals' ionisation energies in HSE06, one-shot or self-consistent, against 9 from photoemission on oxides and GaN: 7% off on average (our mark is 10%), and 3 are too large in size; the changes between them are 71% off (mark 50%), and 24 of 27 go the right way. This missed our marks.", "A search with twice the effort, from another seed, found a lower form, by over 0.05 eV a cell, in 3 of 35 of the dopants' depths that keep their phase. The largest gain was 1.05 eV a cell, or 70% of their mean solution energy.", "In PBEsol, Quantum ESPRESSO's energies for each area differ from VASP's by 1.1% on average, in 82 of our bare films.", "On average over the 306 of our bare Hf0.5Zr0.5O2 films that had both, one-shot HSE06 differs from self-consistent HSE06 by 0.2% in the energy for each area, +0.05 eV (+0.6%) in the ionisation energy and +0.13 eV (+2.4%) in the gap.", "A dopant's own empty level may be further off. One-shot gaps are wider than self-consistent ones by 10% in TiO2, 32% in CeO2, and within 5% of them in our other compounds that had both.", "A doped film often has several nearly tied forms, and which is lowest can change the vacuum's step by 1 eV, or as much as its whole size."], "doubts": ["Some of these results are doubtful; see the notes after them."], "thickness_at_the_crystal's_density_nm": 1.89, "segregation_energy_eV_per_In": {"about": "The film's energy with the dopants there, over that with them in its middle.", "in the top layer": {"r²SCAN+rVV10": -0.956, "r²SCAN": -0.889, "PBEsol": -0.89, "LDA": -0.971, "one-shot HSE06": -0.856, "methods_agree_on_the_sign": "yes"}, "in the second layer": {"r²SCAN+rVV10": -0.336, "r²SCAN": -0.272, "PBEsol": -0.264, "LDA": -0.354, "one-shot HSE06": -0.26, "methods_agree_on_the_sign": "yes"}}, "about_the_edges": "Against the vacuum beside each face. The film's own edges are its last filled and first empty levels, wherever in the film they lie.", "the_undoped_film's_own_edges_eV": {"r²SCAN+rVV10": {"top": {"ionisation_energy": 6.82, "electron_affinity": 2.87}, "bottom": {"ionisation_energy": 6.84, "electron_affinity": 2.89}, "gap": 3.95}, "one-shot HSE06": {"top": {"ionisation_energy": 7.57, "electron_affinity": 2.43}, "bottom": {"ionisation_energy": 7.59, "electron_affinity": 2.44}, "gap": 5.15}}, "about_the_sites": "Coordinations are Hoppe's effective ones, with their weighted bond lengths, and charges are Bader's. A vacancy's place is the undoped film's O site that is left over when the others are paired with the doped film's anions. Those often move so that two or more sites share the vacancy, and another of them, a few Å away, could then as well have been given.", "with_the_dopants": {"in the top layer": {"search": "PET-MAD relaxed 803 starts, of which 0 left the phase, and r²SCAN+rVV10 relaxed 3. Of PET-MAD's starts, 7 came from the forms that like dopants or hosts take. The others ended +0.01 and +0.14 eV from this one.", "r²SCAN+rVV10_change_in_the_bonds_far_from_them_A": 0.0, "that_change_in_each_layer_from_the_top_A": [0.4, 0.08, 0.02, 0.01, 0.0, 0.0], "solution_energy_eV_per_In": {"r²SCAN+rVV10": 0.091, "r²SCAN": 0.115, "PBEsol": 0.103, "LDA": 0.072, "one-shot HSE06": 0.125, "methods_agree_on_the_sign": "yes"}, "change_from_the_undoped_film_in_the_top's_vacuum_over_the_bottom's_eV": {"r²SCAN+rVV10": -0.57, "r²SCAN": -0.57, "PBEsol": -0.51, "LDA": -0.52}, "the_film's_own_edges_eV": {"r²SCAN+rVV10": {"top": {"ionisation_energy": 6.25, "electron_affinity": 3.27}, "bottom": {"ionisation_energy": 6.83, "electron_affinity": 3.86}, "gap": 2.98}, "one-shot HSE06": {"top": {"ionisation_energy": 7.0, "electron_affinity": 2.99}, "bottom": {"ionisation_energy": 7.59, "electron_affinity": 3.57}, "gap": 4.01}}, "r²SCAN+rVV10_sites": [{"what": "In", "depth_under_the_top_layer_A": 0.04, "coordination": 5.8, "bond_A": 2.196, "bader_charge_e": 1.94}, {"what": "In", "depth_under_the_top_layer_A": -0.28, "distances_to_those_before_A": [3.36], "coordination": 4.9, "bond_A": 2.151, "bader_charge_e": 1.9}, {"what": "O vacancy", "depth_under_the_top_layer_A": -1.25, "distances_to_those_before_A": [3.71, 2.18]}]}, "in the second layer": {"search": "PET-MAD relaxed 948 starts, of which 0 left the phase, and r²SCAN+rVV10 relaxed 4. Of PET-MAD's starts, 9 came from the forms that like dopants or hosts take. The others ended +0.53, +0.63 and +0.66 eV from this one.", "r²SCAN+rVV10_change_in_the_bonds_far_from_them_A": 0.05, "that_change_in_each_layer_from_the_top_A": [0.81, 0.37, 0.16, 0.08, 0.04, 0.02], "solution_energy_eV_per_In": {"r²SCAN+rVV10": 0.711, "r²SCAN": 0.733, "PBEsol": 0.729, "LDA": 0.688, "one-shot HSE06": 0.721, "methods_agree_on_the_sign": "yes"}, "change_from_the_undoped_film_in_the_top's_vacuum_over_the_bottom's_eV": {"r²SCAN+rVV10": -0.74, "r²SCAN": -0.75, "PBEsol": -0.69, "LDA": -0.69}, "the_film's_own_edges_eV": {"r²SCAN+rVV10": {"top": {"ionisation_energy": 6.07, "electron_affinity": 2.74}, "bottom": {"ionisation_energy": 6.82, "electron_affinity": 3.5}, "gap": 3.32}, "one-shot HSE06": {"top": {"ionisation_energy": 6.82, "electron_affinity": 2.4}, "bottom": {"ionisation_energy": 7.58, "electron_affinity": 3.15}, "gap": 4.42}}, "r²SCAN+rVV10_sites": [{"what": "In", "depth_under_the_top_layer_A": 3.02, "coordination": 6.5, "bond_A": 2.21, "bader_charge_e": 2.0}, {"what": "In", "depth_under_the_top_layer_A": 2.83, "distances_to_those_before_A": [3.35], "coordination": 6.4, "bond_A": 2.209, "bader_charge_e": 2.0}, {"what": "O vacancy", "depth_under_the_top_layer_A": -0.45, "distances_to_those_before_A": [4.67, 4.78]}]}, "in the middle": {"search": "PET-MAD relaxed 915 starts, of which 6 left the phase, and r²SCAN+rVV10 relaxed 5. Of PET-MAD's starts, 9 came from the forms that like dopants or hosts take. The others ended +0.07, +0.11, +0.13 and +0.17 eV from this one.", "r²SCAN+rVV10_change_in_the_bonds_far_from_them_A": 0.03, "that_change_in_each_layer_from_the_top_A": [0.03, 0.05, 0.22, 0.26, 0.03, 0.01], "solution_energy_eV_per_In": {"r²SCAN+rVV10": 1.047, "r²SCAN": 1.004, "PBEsol": 0.993, "LDA": 1.043, "one-shot HSE06": 0.981, "methods_agree_on_the_sign": "yes"}, "change_from_the_undoped_film_in_the_top's_vacuum_over_the_bottom's_eV": {"r²SCAN+rVV10": 0.13, "r²SCAN": 0.13, "PBEsol": 0.13, "LDA": 0.13}, "the_film's_own_edges_eV": {"r²SCAN+rVV10": {"top": {"ionisation_energy": 6.87, "electron_affinity": 3.62}, "bottom": {"ionisation_energy": 6.75, "electron_affinity": 3.51}, "gap": 3.25}, "one-shot HSE06": {"top": {"ionisation_energy": 7.62, "electron_affinity": 3.22}, "bottom": {"ionisation_energy": 7.5, "electron_affinity": 3.11}, "gap": 4.39}}, "r²SCAN+rVV10_sites": [{"what": "In", "depth_under_the_top_layer_A": 9.98, "coordination": 5.9, "bond_A": 2.16, "bader_charge_e": 1.95}, {"what": "In", "depth_under_the_top_layer_A": 6.11, "distances_to_those_before_A": [4.2], "coordination": 5.9, "bond_A": 2.16, "bader_charge_e": 1.96}, {"what": "O vacancy", "depth_under_the_top_layer_A": 8.28, "distances_to_those_before_A": [2.18, 2.24]}]}}, "r²SCAN+rVV10_structure_with_the_dopants_in_the_top_layer": {"cell_A": [[6.726, 0.0, 0.0], [3.239, 6.537, 0.0], [0.0, 0.0, 31.8]], "fractional_positions": {"O": "0.8269 0.9848 0.7806; 0.3845 0.5093 0.7776; 0.0811 0.1517 0.7706; 0.7993 0.5435 0.7638; 0.4960 0.1691 0.7321; 0.0383 0.6952 0.7228; 0.4272 0.8142 0.7170; 0.7844 0.2478 0.6962; 0.1492 0.3506 0.6808; 0.7062 0.8806 0.6740; 0.3908 0.5244 0.6598; 0.1146 0.9017 0.6501; 0.7908 0.5506 0.6336; 0.3552 0.0709 0.6277; 0.7124 0.1896 0.6164; 0.0926 0.5974 0.5933; 0.4505 0.7232 0.5832; 0.0074 0.2479 0.5766; 0.6943 0.8928 0.5620; 0.4175 0.2681 0.5484; 0.0951 0.9185 0.5347; 0.6583 0.4401 0.5286; 0.0117 0.5624 0.5160; 0.3981 0.9618 0.4954; 0.7557 0.0896 0.4839; 0.3120 0.6149 0.4769; 0.9985 0.2599 0.4629; 0.7213 0.6339 0.4486; 0.4001 0.2844 0.4357; 0.9620 0.8071 0.4294; 0.3162 0.9308 0.4171; 0.7002 0.3304 0.3960; 0.0627 0.4546 0.3848; 0.6153 0.9831 0.3778; 0.3059 0.6252 0.3645; 0.0263 0.0027 0.3498; 0.7085 0.6521 0.3365; 0.2664 0.1760 0.3296; 0.6220 0.2877 0.3174; 0.0155 0.6930 0.2976; 0.3670 0.8286 0.2868; 0.9190 0.3545 0.2804; 0.6010 0.9954 0.2570; 0.3329 0.3559 0.2463; 0.0248 0.0287 0.2366; 0.5653 0.5384 0.2334; 0.9404 0.6682 0.2194", "In": "0.1903 0.8317 0.7621; 0.1670 0.3836 0.7520", "Zr": "0.7226 0.2906 0.7586; 0.7061 0.8382 0.7402; 0.0355 0.6586 0.6561; 0.9917 0.2122 0.6441; 0.3366 0.0306 0.5582; 0.2957 0.5811 0.5443; 0.6412 0.3967 0.4590; 0.5989 0.9466 0.4455; 0.9456 0.7657 0.3599; 0.9024 0.3176 0.3467; 0.2436 0.1324 0.2642; 0.1952 0.6827 0.2465", "Hf": "0.5052 0.2165 0.6663; 0.4661 0.7658 0.6526; 0.8103 0.5833 0.5662; 0.7701 0.1329 0.5532; 0.1158 0.9501 0.4670; 0.0743 0.5001 0.4537; 0.4198 0.3164 0.3686; 0.3832 0.8623 0.3538; 0.7314 0.6819 0.2650; 0.6840 0.2405 0.2559"}}, "notes_on_the_results": {"doubts": ["With the dopants in the second layer, the O vacancy has ended at or partly at the top face, so the values there include its own segregation."]}, "run_times": ["a crystal's r²SCAN+rVV10 relaxation in VASP, with steps from PET-MAD, 2 runs (12 atoms): 255 to 473 s each on 16 vCPUs (AMD EPYC).", "a search of the faces with the learned potential PET-MAD, 2 runs (72 atoms): 281 to 416 s each on 16 vCPUs (AMD EPYC, Intel Xeon).", "a film's r²SCAN+rVV10 relaxation in VASP, with steps from PET-MAD, 20 runs (71 to 72 atoms): 932 to 3,551 s each on 16 vCPUs (AMD EPYC, Intel Xeon).", "a search of the dopants' sites with the learned potential PET-MAD, 12 runs (71 atoms): 207 to 466 s each on 32 vCPUs (AMD EPYC, Intel Xeon).", "a search of the dopants' sites with the learned potential PET-MAD, 5 runs (71 atoms): 26 to 134 s each on 8 vCPUs (AMD EPYC, Intel Xeon).", "a film's single points in VASP, in r²SCAN+rVV10, r²SCAN, PBEsol and the LDA, with Bader's charges by critic2, 4 runs (71 to 72 atoms): 1,475 to 2,234 s each on 16 vCPUs (AMD EPYC, Intel Xeon).", "a film's one-shot HSE06 single point in VASP, after one in r²SCAN+rVV10, 4 runs (71 to 72 atoms): 952 to 1,761 s each on 32 vCPUs (AMD EPYC, Intel Xeon).", "a crystal's single points in VASP, in r²SCAN+rVV10, r²SCAN, PBEsol and the LDA, with Bader's charges by critic2 (12 atoms): 233 s on 8 vCPUs (AMD EPYC).", "a crystal's one-shot HSE06 single point in VASP, after one in r²SCAN+rVV10, 2 runs (12 atoms): 135 to 269 s each on 8 vCPUs (AMD EPYC).", "a crystal's r²SCAN+rVV10 relaxation in VASP, with steps from PET-MAD (40 atoms): 2,114 s on 32 vCPUs (Intel Xeon).", "a crystal's single points in VASP, in r²SCAN+rVV10, r²SCAN, PBEsol and the LDA, with Bader's charges by critic2 (40 atoms): 1,266 s on 32 vCPUs (AMD EPYC).", "a crystal's one-shot HSE06 single point in VASP, after one in r²SCAN+rVV10 (40 atoms): 1,296 s on 16 vCPUs (AMD EPYC).", "a crystal's single points in VASP, in r²SCAN+rVV10, r²SCAN, PBEsol and the LDA, with Bader's charges by critic2 (12 atoms): 176 s on 16 vCPUs (AMD EPYC)."]}